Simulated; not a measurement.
{"formula": "SrAl4O7", "space_group": "Pmn2_1", "property": "effective masses", "method": {"name": "r²SCAN without spin–orbit coupling or phonons, as the bare bands' conductivity masses, averaged over each edge's carriers at 300 K", "program": "The DFT code and BoltzTraP2 26.3.1", "known_error": "We have no test on bands as narrow as its holes', whose masses depend strongly on the functional, and whose real carriers often hop as small polarons, while in our tests the electrons' masses of 12 semiconductors were 8% off HSE06's."}, "notes": ["A carrier's mass is the harmonic mean over directions.", "The distance to the next band is the least at one k-point, among the states within 0.1 eV of the edge.", "Coordinates of k are in the reciprocal axes of the conventional cell.", "The remaining notes are on the crystal's structure and ground state.", "The gap in r²SCAN is typically 20 to 30% too narrow, by our tests."], "values": {"electron_mass_mₑ": 0.44, "electron_masses_by_direction_mₑ": {"along b": 0.43, "along a": 0.44, "along c": 0.44}, "electron_density_of_states_mass_mₑ": 0.43, "effective_density_of_conduction_states_at_300_K_per_cm3": 7.1e+18, "conduction_bottom_at": "Γ", "distance_to_the_next_conduction_band_eV": 1.03, "hole_mass_mₑ": 8.2, "hole_masses_by_direction_mₑ": {"along c": 5.0, "along b": 10, "along a": 15}, "hole_density_of_states_mass_mₑ": 9.6, "effective_density_of_valence_states_at_300_K_per_cm3": 7.5e+20, "valence_top_at": "zone-boundary point k = (0.5, 0.5, 0.5)", "distance_to_the_next_valence_band_eV": 0.0}, "structure": {"cell": {"a": 12.759, "b": 5.13, "c": 4.879}, "sites": [["Sr", "2a", 0, 0.1382, 0], ["Al", "4b", 0.1186, 0.6739, 0.4429], ["Al", "4b", 0.249, 0.1751, 0.4315], ["O", "2a", 0, 0.794, 0.327], ["O", "4b", 0.1312, 0.7431, 0.7907], ["O", "4b", 0.1349, 0.3459, 0.3608], ["O", "4b", 0.2235, 0.8589, 0.2882]], "relaxed_in": "r²SCAN", "starting_structure": "a calculated one from the Alexandria database"}, "ground_state": {"method": "r²SCAN", "program": "dft", "energy_above_hull_meV_per_atom": 81, "magnetic_order": "none"}, "notes_on_the_results": {"notes": ["Two bands meet at the valence top.", "The remaining notes are on the crystal's structure and ground state.", "Another structure of this formula, a measured one (COD 9007445) in space group C2/c, lies 68 meV per atom below the crystal."]}, "run_times": {"this_property": ["r²SCAN single point with band energies, 5 runs (24 atoms, 32 k-points): from 8 s (bands at 45 k-points) to 34 s (bands at 320 k-points) on 16 vCPUs (AMD EPYC), summing to 1.8 min.", "r²SCAN single point with band energies (24 atoms, 32 k-points, bands at 13 k-points): 20 s on 4 vCPUs (AMD EPYC).", "BoltzTraP2, band interpolation and Boltzmann transport (24 atoms, 8 bands, 322 irreducible k-points): 13 s on 4 vCPUs (AMD EPYC).", "Together these used 31 vCPU-minutes."]}}